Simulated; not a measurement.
{"formula": "Gd3Ir", "space_group": "Pnma", "property": "surface energy and work function", "of": {"face": "(0 0 1)", "termination": "Ir, with Gd at 0.58 Å beneath it as cut"}, "method": {"name": "r²SCAN on a slab", "program": "dft", "known_error": "In our r²SCAN tests on four faces of Fe and Ni, work functions were 0.25 to 1.0 eV too low, and Fe's mean surface energy matched measurement; other magnets' are untested."}, "notes": ["The slab was started in the crystal's magnetic order, and no other was tried at the face.", "The surface stress is rough: in our test on one face of a metal, it went from 0.8 to 1.9 N/m with the mesh and the thickness.", "The moments are sizes, for each element's outermost atoms, however deep those lie. Each is within a sphere whose radius is about 0.4 of its atom's shortest bond, so a change in that bond at the face changes the value by that alone.", "The cut breaks 20.1 Gd–Gd (3.57 to 3.82 Å) and 11.5 Gd–Ir (2.76 to 3.46 Å) bonds per nm², for the two new faces together.", "The slab is bare and stoichiometric. A learned potential (PET-OMat, with Tb for Gd) chose its cut and starting positions, from which r²SCAN relaxed it. A reconstruction may have been missed, and no other thickness was tried.", "The values leave out spin–orbit coupling.", "The remaining notes are on the crystal's structure and ground state.", "r²SCAN can choose the wrong magnetic order in a metal."], "caution": "Some of these results are doubtful; see the notes after them.", "values": {"surface_energy_J_per_m2": 1.04, "work_function_eV": 3.17, "tensile_surface_stress_averaged_over_directions_N_per_m": -0.5, "outer_atoms_move_out_from_slab_middle_A": {"Ir": -1.07}, "moment_within_spheres_of_topmost_atoms_μB": {"Gd": 7.32}, "their_moment_within_spheres_in_the_crystal_μB": {"Gd": 7.18}}, "structure": {"cell": {"a": 7.152, "b": 9.761, "c": 6.417}, "sites": [["Gd", "4c", 0.043, 0.25, 0.1503], ["Gd", "8d", 0.1721, 0.0668, 0.6743], ["Ir", "4c", 0.3803, 0.25, 0.9401]], "relaxed_in": "r²SCAN", "starting_structure": "a calculated one from the Open Quantum Materials Database", "slab": {"atoms": 32, "thickness_A": 12.8, "surface_cell": {"a": 7.15, "b": 9.76, "gamma": 90.0}}}, "ground_state": {"method": "r²SCAN", "program": "dft", "energy_above_hull_meV_per_atom": 5, "magnetic_order": "ferromagnetic"}, "notes_on_the_results": {"notes": ["Relaxing forms new Gd–Ir bonds of 2.80 Å in place of severed ones.", "It moves Ir atoms by up to 1.2 Å, so the values are of a face that has rearranged, and may no longer end as it was cut.", "Another cut of this face gives 1.23 J/m²."]}, "run_times": {"this_property": ["The learned potential PET-OMat, first guess at the structure, which DFT may not use (16 atoms): 12 s on 4 vCPUs (AMD EPYC).", "The learned potential PET-OMat, screening and relaxations of candidate slabs, 3 runs (at most 96 atoms): from 52 s (1 face) to 3.4 min (14 faces) on 16 vCPUs, summing to 5.3 min.", "r²SCAN relaxation in a fixed cell, 4 runs (32 atoms, spin-polarised, cell with vacuum): from 3.4 min (36 k-points, 6 steps) to 11 min (24 k-points, 8 steps) on 16 vCPUs, summing to 29 min.", "r²SCAN single point, 7 runs (spin-polarised): from 85 s (16 atoms, 540 k-points) to 6.4 min (32 atoms, 48 k-points, cell with vacuum) on 16 vCPUs, summing to 23 min.", "Together these used 15 vCPU-hours.", "These runs were for 4 cuts of its faces together."]}}